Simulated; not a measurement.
{"formula": "MgMnGa2", "space_group": "P4/mmm", "property": "Bader charges", "method": {"name": "r²SCAN, with Bader's analysis of the density", "program": "our DFT code", "known_error": "In our tests on over 100 crystals, our DFT code's and VASP's mean charges of an element differed by 0.01 e in the median, and by about 0.3 e at most, in perchlorates, where our DFT code's match a calculation with all the electrons."}, "notes": ["A Bader charge is not an oxidation state: in a salt it's usually smaller, and in an alloy it also counts how the atoms share the space.", "Our own script averages the atoms' charges, and gives any maximum of the density on a bond between two like atoms of a non-metal or metalloid to those atoms.", "Electrons between the atoms, as in an electride, count as an atom's unless the density has a maximum there.", "The remaining notes are on the crystal's structure and ground state.", "r²SCAN can give a metal moments that are too large, or that the real one lacks, and can choose the wrong order."], "values": {"mean_charges_e": {"Mg": 1.57, "Mn": 0.17, "Ga": -0.87}, "mean_basin_volumes_Å3": {"Mg": 5.7, "Mn": 15.9, "Ga": 21.6}}, "structure": {"cell": {"a": 4.087, "c": 3.878}, "sites": [["Mg", "1a", 0, 0, 0], ["Mn", "1c", 0.5, 0.5, 0], ["Ga", "2e", 0, 0.5, 0.5]], "relaxed_in": "r²SCAN", "starting_structure": "a calculated one from the Alexandria database"}, "ground_state": {"method": "r²SCAN", "program": "our DFT code", "energy_above_hull_meV_per_atom": 51, "magnetic_order": "antiferromagnetic"}, "run_times": {"this_property": ["Our DFT code, r²SCAN single point with Bader charges (8 atoms, 9×9×9 k-mesh, spin-polarised): 65 s on 4 vCPUs (Intel Xeon)."]}}